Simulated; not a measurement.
{"formula": "ThPdIn", "space_group": "P-62m", "property": "phonon spectrum", "method": {"name": "harmonic phonons by finite displacements in r²SCAN", "program": "The DFT code for the forces and phonopy 4.13 for the interpolation, with our own scripts for the force constants and sums", "known_error": "In our tests on crystals that r²SCAN makes metals without moments, the entropy at 298 K was typically 2% from the measured one and at worst 13% too low (13 crystals), the highest optical frequency at Γ, without any longitudinal shift, typically 4% and at worst 14% (14), and the zone's boundary wasn't tested."}, "notes": ["The force constants are from frozen waves at 6 distinct wavevectors, on a superlattice that is at least 15 Å across.", "The electrons are smeared by 0.15 eV, which weakens any anomaly that comes from the Fermi surface.", "The sums over the modes are given whether or not the crystal survives to each temperature, and leave out anharmonicity, thermal expansion and the electrons' part.", "The k-points can move a metal's low modes far: in our tests a denser mesh raised one by half in one metal, and made a large imaginary one real in another.", "An instability that the Fermi surface causes between the calculated wavevectors could be missed, as could a weak one to a uniform strain.", "The Debye temperature is that of a Debye spectrum with the same mean frequency, and can lie far from the usual one, which rests on the sound waves.", "The dispersion's lines are in the reciprocal axes of the conventional cell, and run from Γ up to the wave that doubles the primitive cell. A point with * is interpolated, which is least sure for the lowest branches, and can make a real mode imaginary.", "The vibrations are calculated without spin–orbit coupling, which can shift them with such heavy atoms."], "values": {"has_imaginary_modes": false, "highest_frequency_cm-1": 187, "optical_frequencies_at_gamma_cm-1": [72, 72, 75, 75, 79, 83, 85, 86, 86, 87, 106, 106, 110, 110, 111, 121, 121, 138, 138, 138, 149, 149, 153, 176], "frequencies_at_zone_boundary_cm-1": {"M": [45, 47, 48, 53, 65, 69, 78, 80, 83, 85, 87, 92, 93, 98, 102, 102, 112, 117, 123, 126, 128, 135, 135, 146, 150, 154, 176], "L": [56, 58, 63, 70, 70, 72, 73, 77, 81, 86, 88, 90, 92, 93, 105, 109, 112, 123, 129, 132, 134, 137, 142, 147, 148, 152, 186], "A": [60, 60, 68, 68, 68, 68, 70, 85, 87, 87, 93, 93, 102, 106, 106, 109, 112, 116, 120, 130, 130, 135, 144, 144, 152, 152, 187]}, "dispersion_cm-1": {"(ζ, 0, 0)": {"ζ = 0": [0, 0, 0, 72, 72, 75, 75, 79, 83, 85, 86, 86, 87, 106, 106, 110, 110, 111, 121, 121, 138, 138, 138, 149, 149, 153, 176], "ζ = 1/4*": [24, 27, 46, 66, 66, 70, 71, 78, 83, 84, 89, 91, 92, 104, 105, 106, 110, 112, 122, 125, 132, 136, 137, 147, 149, 154, 176], "ζ = 1/2": [45, 47, 48, 53, 65, 69, 78, 80, 83, 85, 87, 92, 93, 98, 102, 102, 112, 117, 123, 126, 128, 135, 135, 146, 150, 154, 176]}, "(ζ, ζ, 0)": {"ζ = 0": [0, 0, 0, 72, 72, 75, 75, 79, 83, 85, 86, 86, 87, 106, 106, 110, 110, 111, 121, 121, 138, 138, 138, 149, 149, 153, 176], "ζ = 1/3*": [51, 51, 54, 56, 56, 56, 84, 84, 90, 90, 90, 91, 93, 93, 93, 105, 105, 120, 126, 126, 131, 131, 133, 148, 148, 155, 176], "ζ = 1/2": [45, 47, 48, 53, 65, 69, 78, 80, 83, 85, 87, 92, 93, 98, 102, 102, 112, 117, 123, 126, 128, 135, 135, 146, 150, 154, 176]}, "(0, 0, ζ)": {"ζ = 0": [0, 0, 0, 72, 72, 75, 75, 79, 83, 85, 86, 86, 87, 106, 106, 110, 110, 111, 121, 121, 138, 138, 138, 149, 149, 153, 176], "ζ = 1/4": [41, 41, 65, 65, 71, 72, 77, 77, 83, 84, 84, 93, 96, 96, 101, 107, 107, 113, 129, 134, 134, 139, 139, 148, 148, 148, 182], "ζ = 1/2": [60, 60, 68, 68, 68, 68, 70, 85, 87, 87, 93, 93, 102, 106, 106, 109, 112, 116, 120, 130, 130, 135, 144, 144, 152, 152, 187]}}, "density_of_states": {"bin_width_cm-1": 10, "percent_of_modes": [0, 0, 1, 1, 2, 6, 8, 11, 12, 9, 11, 5, 6, 13, 9, 3, 0, 1, 2]}, "mean_frequency_cm-1": 103, "mean_frequency_by_element_cm-1": {"Th": 83, "Pd": 105, "In": 120}, "debye_temperature_of_the_mean_frequency_K": 197, "widest_gap_cm-1": 21, "branch_groups": [{"branches": 26, "range_cm-1": [0, 155], "kinetic_energy_percent": {"Th": 35, "In": 33, "Pd": 32}}, {"branches": 1, "range_cm-1": [176, 187], "kinetic_energy_percent": {"Pd": 59, "In": 40}}], "zero_point_energy_meV_per_atom": 19.1, "vibrational_free_energy_meV_per_atom": {"50 K": 18, "100 K": 11, "200 K": -18, "298 K": -58, "600 K": -227, "1000 K": -511}, "vibrational_entropy_J_per_K_mol_atoms": {"50 K": 7.2, "100 K": 19.1, "200 K": 34.7, "298 K": 44.3, "600 K": 61.6, "1000 K": 74.3}, "isochoric_heat_capacity_J_per_K_mol_atoms": {"50 K": 13.0, "100 K": 20.6, "200 K": 23.7, "298 K": 24.4, "600 K": 24.8, "1000 K": 24.9}, "isochoric_specific_heat_at_298_K_J_per_g_K": 0.161, "mean_on_site_force_constant_N_per_m": {"Th": 104, "Pd": 75, "In": 106}, "rms_displacement_along_one_axis_at_298_K_Å": {"Th": 0.083, "Pd": 0.096, "In": 0.085}, "rms_displacement_along_one_axis_at_0_K_Å": {"Th": 0.031, "Pd": 0.041, "In": 0.037}, "rms_displacement_by_axis_at_298_K_Å": {"Th": {"c": 0.083, "perpendicular to c": 0.083}, "Pd": {"c": 0.097, "perpendicular to c": 0.095}, "In": {"c": 0.086, "perpendicular to c": 0.085}}}, "structure": {"cell": {"a": 7.576, "c": 4.224}, "sites": [["Th", "3f", 0.416, 0, 0], ["Pd", "1a", 0, 0, 0], ["Pd", "2d", "1/3", "2/3", 0.5], ["In", "3g", 0.7544, 0, 0.5]], "relaxed_in": "r²SCAN", "starting_structure": "a calculated one from the Open Quantum Materials Database"}, "ground_state": {"method": "r²SCAN", "program": "dft", "energy_above_hull_meV_per_atom": 0, "magnetic_order": "none"}, "notes_on_the_results": {"notes": ["The zone's boundary is listed only where a wave doubles the cell. The softest mode there has 59% of its kinetic energy on Th, 21% on Pd and 20% on In, and moves the atoms mostly perpendicular to c. Th moves furthest."]}, "run_times": {"this_property": ["r²SCAN single point (9 atoms, 576 k-points): 87 s on 4 vCPUs (Intel Xeon).", "r²SCAN single point, 39 runs: from 62 s (9 atoms, 576 k-points) to 10 min (36 atoms, 144 k-points) on 16 vCPUs (Intel Xeon), summing to 2.4 h.", "phonopy, phonon spectrum and thermal properties from given force constants (9 atoms): 2 s on 4 vCPUs (Intel Xeon).", "phonopy, phonon density of states from given force constants (9 atoms): 1 s on 4 vCPUs (Intel Xeon).", "phonopy, phonon dispersion from given force constants (9 atoms): 1 s on 4 vCPUs (Intel Xeon).", "Together these used 39 vCPU-hours."]}}